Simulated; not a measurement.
{"formula": "Ba4Sn3O10", "space_group": "I4/mmm", "property": "point defect", "of": {"defect": "Sn on Ba's site", "site": ["Ba", "4e", 0, 0, 0.2969]}, "method": {"name": "HSE06 supercell at one k-point, with the atoms held where r²SCAN left them after a search in PBEsol, and corrected for its size", "program": "VASP 6.6.1, with our DFT code for the band gap and the permittivities, and pydefect 0.10.1 for the correction", "known_error": "This sort of defect wasn't checked systematically, but donors' levels deeper than 0.1 eV were 0.3 eV from measured ones on average, and anion vacancies' 0.5 eV."}, "notes": ["VASP then ran HSE06 on four of the defect's structures and on the perfect cell, with the atoms held. Those are the states that were stable in r²SCAN or might become so, and the hybrid hasn't tested any other charge. The valence-band top is the perfect cell's highest level, moved by r²SCAN's step from its k-point to the true top, and the gap of 3.1 eV is HSE06's by our DFT code. These values leave out spin–orbit coupling, which hardly changes the ground state's gap.", "Only the nearest neighbours are listed, so longer bonds may be left out.", "The remaining notes are on the crystal's structure and ground state.", "The gap of an oxide of Zn, Cd, In or tetravalent Sn in r²SCAN is often half the real one."], "caution": "Some of these results are doubtful; see the notes after them.", "structure": {"cell": {"a": 4.143, "c": 29.83}, "sites": [["Ba", "4e", 0, 0, 0.2969], ["Ba", "4e", 0, 0, 0.4313], ["Sn", "2a", 0, 0, 0], ["Sn", "4e", 0, 0, 0.1387], ["O", "4c", 0, 0.5, 0], ["O", "4e", 0, 0, 0.0692], ["O", "4e", 0, 0, 0.2078], ["O", "8g", 0, 0.5, 0.1379]], "relaxed_in": "r²SCAN", "starting_structure": "a calculated one from the Alexandria database"}, "values": {"host_band_gap_eV": 3.13, "stable_charges": [2, 0], "further_charges_may_be_stable": true, "transition_levels": [{"charges": "+2/0", "above_valence_band_eV": 2.04, "below_conduction_band_eV": 1.09}]}, "ground_state": {"method": "r²SCAN", "program": "our DFT code", "energy_above_hull_meV_per_atom": 0, "magnetic_order": "none"}, "notes_on_the_results": {"notes": ["Charges from +2 to 0 were calculated, in a supercell of 85 atoms whose images lie 9.3 Å apart. There, at one mean-value k-point, away from Γ, VASP relaxed 13 defect structures with PBEsol, and then, with r²SCAN, the best at each charge that the defect held. A relaxation stops, often at its first step in the second functional, once it is predicted to gain under 4 meV more in the first or 8 meV in the second, and that gain is counted. One that runs out of steps may have up to 50 meV left. The size correction (after Kumagai and Oba) uses a static permittivity of 14.9 to 18.6 by axis. Of two sites it is on the one that is lowest at a charge of +2, by 1.35 eV in PBEsol. Its other charges were started only there, and on another site its levels may differ.", "As the Fermi level rises through the gap, the defect's charge goes from +2 to 0. (+2/0) lies 2.04 eV above the valence-band top and 1.09 eV below the conduction-band bottom. It takes more than one electron at once (negative U), and there the charge +1 lies 0.49 eV higher. No negative state was found to be stable in the gap.", "Counting from the valence-band top, the study from r²SCAN's energies, in the same gap, has (+2/0) at 2.05 eV.", "At a charge of +2, it has 6 O at 1.97 to 2.27 Å, where Ba had 9 O at 2.66 to 2.93 Å (of which 3 O are now 3.40 to 3.70 Å away), and lies 0.7 Å off the site, and one O atom has moved 1.0 Å towards the defect's site. At a charge of 0, it has 4 O at 2.34 Å, where Ba had 9 O at 2.66 to 2.93 Å (of which 5 O are now 3.18 to 3.23 Å away), and lies 0.5 Å off the site.", "No run was made at a negative charge, since the search stops where PBEsol shows no level of the defect's own for more electrons, so such a state isn't ruled out.", "HSE06 often makes so wide a gap too narrow, by a few tenths of an eV or, in the widest, by over 2 eV, so levels may lie further from one edge or both than is given, and one just inside the true gap may be missed."]}, "run_times": {"this_property": ["Our DFT code, r²SCAN single point (17 atoms, 49 k-points): 8 s on 4 vCPUs (AMD EPYC).", "Our DFT code, HSE06 single point with band energies (17 atoms, 49 k-points, bands at 2 k-points): 71 s on 16 vCPUs (AMD EPYC).", "Our DFT code, r²SCAN single point with band energies (17 atoms, 81 k-points, bands at 4 k-points): 13 s on 4 vCPUs (AMD EPYC).", "Our DFT code, r²SCAN DFPT Γ-point phonons, permittivity and Born charges with their ground state (17 atoms, 81 k-points, further k-points of its own for the field's response): 46 s on 16 vCPUs (AMD EPYC).", "pydefect, finite-size charge corrections, 17 runs: 1 to 5 s each on 4 vCPUs (AMD EPYC), summing to 45 s.", "Its runs, timed or not, include those on the perfect crystal, and the semilocal search for the defect's structures."]}}